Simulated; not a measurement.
{"material": "amorphous Ge₆₁Ti₃₉ oxide", "nominal_atomic_percent": {"Ge": 20.33, "O": 66.67, "Ti": 13.0}, "how_its_cells_were_made": "The learned potential PET-MAD-S 1.6 cooled 6 melts of about 100 atoms (starting temperature 3200 to 3700 K) at 69 to 82 K/ps, with its pressure corrected to DFT's, to 45% of their starting temperature, and then to 300 K in a few ps. VASP, in r²SCAN+rVV10 without spin, then relaxed each glass's atoms and volume at 0 K. Springs kept the hot anions from pairing. So fast a quench leaves more disorder than a real glass has, and the composition may really crystallise or unmix.", "cell": "Number 6 of 6. One cell's values scatter about the glass's.", "atoms_in_the_cell": {"Ge": 21, "O": 68, "Ti": 13}, "structure": {"method": "A learned potential's quench, last relaxed in r²SCAN+rVV10 by our DFT code.", "cubic_cell_side_angstrom": 11.297, "positions_angstrom": {"Ge": [[1.36, 4.8, 8.23], [7.11, 6.01, 8.51], [7.37, 3.07, 2.14], [9.53, 0.07, 11.24], [10.42, 8.51, 11.07], [0.35, 10.73, 6.46], [3.55, 4.02, 2.56], [3.86, 2.88, 8.52], [5.86, 1.99, 10.85], [7.78, 0.84, 8.74], [9.42, 7.91, 2.57], [6.36, 10.52, 6.43], [7.93, 8.35, 5.26], [10.66, 3.31, 4.78], [5.92, 5.7, 2.96], [6.3, 7.22, 0.07], [4.91, 3.61, 5.65], [10.36, 2.29, 1.71], [9.94, 6.01, 5.22], [0.75, 5.84, 11.07], [2.14, 1.77, 0.72]], "O": [[4.93, 3.98, 3.65], [3.01, 0.26, 0.81], [3.4, 7.94, 6.28], [3.64, 2.46, 5.3], [2.92, 4.33, 8.82], [8.25, 6.63, 5.35], [2.94, 8.7, 1.93], [1.7, 6.03, 7.08], [6.79, 5.99, 10.23], [5.32, 10.04, 1.96], [10.46, 1.51, 0.1], [5.8, 6.68, 7.6], [4.56, 7.46, 0.0], [0.58, 7.59, 11.3], [10.74, 7.0, 6.43], [1.28, 8.04, 4.63], [8.4, 1.75, 7.41], [5.14, 3.07, 7.4], [10.83, 8.92, 2.58], [6.66, 3.39, 5.45], [10.19, 8.58, 9.37], [0.17, 5.01, 4.75], [6.02, 2.93, 1.01], [10.61, 10.94, 5.02], [8.95, 9.15, 6.47], [4.24, 5.65, 2.04], [8.2, 11.05, 1.06], [0.27, 5.47, 9.45], [9.18, 7.73, 0.83], [5.68, 6.75, 4.33], [1.79, 11.2, 5.54], [0.11, 0.45, 7.85], [1.47, 6.74, 2.33], [1.98, 4.27, 3.19], [10.76, 10.15, 0.2], [10.08, 0.87, 2.89], [7.33, 4.63, 2.92], [8.51, 6.98, 8.18], [6.75, 10.86, 8.1], [3.84, 0.29, 3.66], [2.74, 1.6, 7.94], [7.21, 2.13, 9.78], [2.48, 5.78, 11.26], [5.74, 0.25, 10.99], [8.79, 2.94, 1.18], [9.52, 4.37, 5.88], [6.88, 8.82, 10.98], [10.06, 6.44, 3.39], [0.02, 4.84, 1.0], [0.62, 2.09, 4.79], [6.33, 8.81, 5.88], [3.36, 2.94, 1.24], [0.52, 3.31, 7.8], [9.22, 2.19, 5.09], [4.38, 2.48, 10.11], [1.59, 10.51, 3.0], [8.24, 8.77, 3.56], [7.6, 4.44, 7.94], [6.64, 6.83, 1.74], [0.89, 1.8, 1.99], [1.54, 2.05, 10.4], [4.21, 5.2, 5.93], [0.59, 9.13, 7.14], [4.75, 11.13, 6.29], [10.48, 3.59, 3.0], [8.97, 11.2, 9.59], [7.36, 1.65, 3.18], [7.48, 11.14, 5.25]], "Ti": [[8.03, 3.33, 6.6], [8.58, 0.8, 4.17], [9.8, 8.06, 7.69], [4.88, 6.86, 6.03], [1.08, 1.78, 8.63], [0.5, 5.24, 2.8], [3.54, 10.53, 2.19], [3.23, 6.97, 1.08], [3.48, 0.68, 5.37], [1.27, 8.59, 2.94], [1.59, 7.69, 6.37], [0.5, 0.53, 3.78], [6.55, 10.3, 0.69]]}}, "density": {"method": "The volume that VASP's r²SCAN+rVV10 gave after the learned potential's quench.", "known_error": "It was 4% from the measured density (root mean square) in 45 oxide glasses and dense films.", "g_per_cm3": 3.73}, "thermal_conductivity": {"method": "Calculated by the harmonic theory of Allen and Feldman, in r²SCAN+rVV10 without spin, by our plane-wave PAW DFT code. That relaxed the cell's atoms again at its volume, to 0.003 eV/Å, and found its force constants by perturbation theory, at 500 eV and Γ. They were interpolated to 4×4×4 wavevectors, with the long-ranged forces of the Born charges. A mode's diffusivity sums its couplings to the others by the heat flux, and we gave that sum's delta function a Gaussian's standard deviation of 1.1 meV, which is four spacings of the lower half of the modes. The modes have Bose–Einstein statistics, and the structure is frozen at every temperature. Anharmonicity, the long free paths of sound waves, any electrons' heat and a film's interfaces are left out.", "known_error": "It usually reads low, and it failed its check on films. For about 55 bulk oxide glasses at room temperature, it gave a median 0.8 of the measured value, and 0.65 to 1.1 for eight in ten. About a quarter of those were measured as diffusivities, which we multiplied by our own heat capacities. For 19 oxide and nitride films the median was 0.8 too, but that range was 0.5 to 1.6, and it predicted the changes between one laboratory's films no better than assuming none. In–Zn and In–Ga–Zn oxides read 0.45 to 0.75, and no oxide of Hf or Zr could be checked. Other temperatures are nearly unchecked, and the cold values can be much lower still, as Si₃N₄'s was at 100 K.", "at_300_k_w_per_m_k": 0.723, "along_x_y_and_z_at_300_k_w_per_m_k": [0.685, 0.679, 0.805], "by_temperature_w_per_m_k": {"100 K": 0.407, "150 K": 0.533, "200 K": 0.617, "250 K": 0.678, "300 K": 0.723, "400 K": 0.783, "500 K": 0.82, "600 K": 0.842}}, "dielectric_response": {"method": "Perturbation theory in r²SCAN+rVV10 by our DFT code, on a shifted 2×2×2 mesh, with the ions' part from the harmonic modes at Γ. One soft mode can dominate that part in a cell.", "known_error": "These weren't themselves checked against measurements. In 356 oxide cells both constants were a median 2% above those of a method in VASP, whose static constant erred by about 25% against measured oxides. That one was 1.6 to 1.8 times too high for five of nine films with much La or Zr, and only 0.4 to 0.6 of the four highest measured constants, those of Nb₂O₅, SrTa₂O₆, LaLuO₃ and a bismuth borate.", "electronic_dielectric_constant": 3.4, "static_dielectric_constant": 9.16, "mean_born_charges_e": {"Ge": 3.7, "O": -1.98, "Ti": 4.38}}, "run_times": ["r²SCAN+rVV10 relaxation, perturbation theory with a field and Allen–Feldman sums in our DFT code (102 atoms): 698 s on 16 vCPUs (AMD EPYC)."]}